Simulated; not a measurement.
{"formula": "CrOCl", "space_group": "Pmmn", "property": "the band gap in LAK, TASK, mTASK or HLE17, semilocal stand-ins for a hybrid", "method": {"name": "a meta-GGA made for gaps, starting from the crystal as relaxed in r²SCAN+U+rVV10 (U = 1 eV on Cr)", "program": "VASP 6.6.1", "settings": {"functional": "TASK"}, "run_in": "TASK", "in_general": "Each meta-GGA is self-consistent on the ground state's structure and magnetic order, without spin–orbit coupling. Against measured gaps, our mean signed errors for s–p semiconductors and for insulators over 4.5 eV were: TASK +0.1 and −0.5 eV, mTASK +0.4 and +0.5, LAK −0.2 and −2.4, HLE17 −0.3 and −1.7, and r²SCAN −0.6 and −2.5. All were low for oxides with empty d shells, and TASK averaged −0.7 in oxides and fluorides. VASP gives the levels, and our own scripts find the band edges. Any check in GPAW calls Libxc through a wrapper of our own for LAK and HLE17, and makes some of its PAW files afresh."}, "structure": {"origin_choice": 2, "cell": {"a": 3.19, "b": 3.858, "c": 7.706}, "sites": [["Cr", "2a", 0.25, 0.25, 0.1091], ["O", "2b", 0.25, 0.75, 0.0538], ["Cl", "2b", 0.25, 0.75, 0.6713]], "relaxed_in": "r²SCAN+U+rVV10 (U = 1 eV on Cr)", "starting_structure": "a calculated one from the Materials Project"}, "values": {"band_gap_in_TASK_in_eV": 1.03, "excess_of_the_least_direct_gap_over_the_band_gap_in_TASK_in_eV": 0.13}, "notes_on_the_results": {"notes": ["Band gap in TASK, by VASP, on the structure and in the magnetic order that r²SCAN+U+rVV10 gave: 1.03 eV, indirect, from the zone-boundary point k = (0, 0, 0.5) to a point near k = (0.32, 0, 0.5). Both edges belong to the majority spin. The least direct gap within one spin is 1.16 eV, at the zone-boundary point k = (0, 0, 0.5). Here k is in the reciprocal axes of the conventional cell.", "Band gap in r²SCAN+U+rVV10 itself, by our DFT code in the ground state: 1.87 eV, indirect, from the zone-boundary point k = (0, 0, 0.5) to a point near k = (0.3, 0, 0.5).", "Moments within atomic spheres in TASK: Cr 2.60 μB (r²SCAN+U+rVV10 has 2.46)."]}, "run_times": {"this_calculation": ["VASP, TASK ground state and band-edge search, including its r²SCAN start (6 atoms, 100 k-points, spin-polarised): 2.7 min on 16 vCPUs (Intel Xeon)."]}}